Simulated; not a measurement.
{"formula": "Sn(OH)Cl", "space_group": "C2/m", "property": "electric field gradients and quadrupole couplings", "method": {"name": "r²SCAN+rVV10", "program": "dft", "known_error": "In our tests on 74 crystals, 83 quadrupole couplings of various elements lay typically 10% from the measured ones, and within 25% four times in five, though small ones can be far off."}, "notes": ["The gradients are for atoms at rest. Vzz is the tensor's principal value of largest size. A coupling is the size of eQVzz/h, for the isotope's tabulated quadrupole moment Q (Stone, IAEA, INDC(NDS)-0833, 2021).", "Spin–orbit coupling is left out, which can move the gradients at and beside Sn. In our tests it moved some heavy elements' by next to nothing, and Bi's in Bi₂Se₃ by over half.", "Our tests had no ²H. Where water or a CH₃, NH₃ or NH₄ group turns, a measured coupling is an average, and can be far smaller.", "The remaining notes are on the crystal's structure and ground state.", "The gap in r²SCAN+rVV10 is typically 20 to 30% too narrow, by our tests."], "values": {"sites": {"Sn": {"Vzz_1e21_V_per_m2": -17.2, "asymmetry": 0.28}, "O": {"Vzz_1e21_V_per_m2": 9.86, "asymmetry": 0.34, "isotope": "17O", "quadrupole_coupling_size_MHz": 6.1, "highest_NQR_line_MHz": 1.79}, "H": {"Vzz_1e21_V_per_m2": 4.09, "asymmetry": 0.03, "isotope": "2H", "quadrupole_coupling_size_MHz": 0.283, "highest_NQR_line_MHz": 0.214}, "Cl": {"Vzz_1e21_V_per_m2": -6.53, "asymmetry": 0.26, "Vzz_axis": "at 64° to the line to its nearest atom, an H", "isotope": "35Cl", "quadrupole_coupling_size_MHz": 12.9, "highest_NQR_line_MHz": 6.52}}}, "structure": {"cell": {"a": 10.932, "b": 3.823, "c": 7.423, "beta": 118.23}, "sites": [["Sn", "4i", 0.1576, 0, 0.2552], ["O", "4i", 0.2029, 0, 0.5774], ["H", "4i", 0.1243, 0, 0.6045], ["Cl", "4i", 0.4556, 0, 0.2316]], "relaxed_in": "r²SCAN+rVV10", "starting_structure": "a calculated one, made by putting other elements into a structure from the Materials Project or the Crystallography Open Database and relaxing it with the learned potential PET-OMat"}, "ground_state": {"method": "r²SCAN+rVV10", "program": "dft", "energy_above_hull_meV_per_atom": 23, "magnetic_order": "none"}, "notes_on_the_results": {"notes": ["By Löwdin's projections, Cl's p orbital along the axis of Vzz holds 1.92 electrons, and the two across it 1.79 each on average. These counts move charge from anions to cations, so they compare only between sites with like neighbours, and to about 0.03 electron. In our tests an imbalance of under 0.2 electron followed the gradient poorly."]}, "run_times": {"this_property": ["r²SCAN+rVV10 single point with electric field gradients (8 atoms, 288 k-points): 18 s on 4 vCPUs (Intel Xeon).", "r²SCAN+rVV10 single point (8 atoms, 288 k-points): 21 s on 4 vCPUs (Intel Xeon).", "Together these used 2.6 vCPU-minutes."]}}